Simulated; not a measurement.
{"formula": "SrTiGeO5", "space_group": "P2_1/c", "property": "vacancy", "of": {"defect": "Ge vacancy", "charge": 0}, "method": {"name": "r²SCAN supercell, relaxed in a fixed cell", "program": "dft", "known_error": "In 25 pure metals the vacancy's energy was 0.3 eV from the measured one on average and up to 1.1 eV off, and five vacancies other than O's in compounds with a gap were 0.2 to 1.1 eV too low; no alloy or metallic compound was checked, and of magnetic compounds only two oxides, whose O vacancies were 0.3 and 0.9 eV too high."}, "notes": ["It is in a supercell of 96 atoms that repeats every 11.3 Å.", "In the compound the chemical potential of Ge is at most its element's, and wherever it is lower, the vacancy costs less by as much.", "Only the neutral defect was calculated, though in a crystal with a gap a charged one may cost less.", "The remaining notes are on the crystal's structure and ground state.", "In a wide-gap oxide of Ti, V, Nb, Ta, Mo or W, the gap in r²SCAN is typically 0 to 15% below the measured edge of absorption, by our tests."], "caution": "Some of these results are doubtful; see the notes after them.", "values": {"formation_energy_with_its_atom_put_in_its_element_eV": 8.55, "the_same_with_no_atom_moved_eV": 11.58, "element_as": "Ge (space group Fd-3m)", "change_of_net_moment_muB": 2.0}, "structure": {"cell": {"a": 6.801, "b": 9.08, "c": 7.228, "beta": 113.48}, "sites": [["Sr", "4e", 0.2529, 0.0792, 0.2453], ["Ti", "4e", 0.2491, 0.7476, 0.988], ["Ge", "4e", 0.2489, 0.0635, 0.7482], ["O", "4e", 0.0546, 0.1842, 0.5843], ["O", "4e", 0.1499, 0.5457, 0.393], ["O", "4e", 0.2516, 0.6911, 0.7504], ["O", "4e", 0.3461, 0.5439, 0.1008], ["O", "4e", 0.4438, 0.1819, 0.9162]], "relaxed_in": "r²SCAN", "starting_structure": "a calculated one from the Materials Project"}, "ground_state": {"method": "r²SCAN", "program": "dft", "energy_above_hull_meV_per_atom": 0, "magnetic_order": "none"}, "notes_on_the_results": {"notes": ["Relaxing moves the nearest atoms: 4 O by between 0.70 Å inwards and 0.31 Å outwards. That counts only the distance from the site, and the whole move is up to 1.13 Å. The distances that shorten by 0.4 Å or more, to under 3.6 Å, are 1 O–O from 2.84 to 1.21 Å, 1 O–Sr from 3.37 to 2.83 Å, 1 O–Sr from 3.27 to 2.83 Å, 1 O–Ti from 4.28 to 3.60 Å, 2 O–O from 3.54 to 3.07 Å, 1 O–O from 3.82 to 3.39 Å and 2 more, which may include new bonds.", "The crystal's gap in r²SCAN is 3.37 eV, and the vacancy leaves 2.0 empty states in it, about 1.4 eV above the valence band. Its filled levels lie up to about 0.2 eV above the valence band.", "Many real oxides, nitrides and halides trap a hole on one or two anions beside a cation's vacancy, and a functional without exact exchange tends to spread it. So such a vacancy's empty levels may lie much deeper in the gap, and nothing here shows that it is a shallow acceptor.", "A learned potential (PET-OMat) gave DFT its first guess. It also pushed the atoms around this vacancy to look for other minima, and the lowest that it reached in that way led DFT to a higher form. Ten further starting structures for DFT had a new bond or two between the vacancy's anions, or one anion moved into the empty site. Those gave no clearly lower form. Each guess in which two O had paired was also relaxed with spin on them from its first step. That gave the lowest form. Such a search can miss a still lower form. Also relaxed: the same site from the undistorted crystal, 0.10 eV higher (its largest move is O's 1.09 Å, its shortest new contact is O–O at 1.46 Å and its highest filled level lies about 0.3 eV above the valence band); the same site from a starting structure with an anion in the empty site, 0.19 eV higher (its largest move is O's 2.20 Å, its shortest new contact is O–O at 1.43 Å and its highest filled level lies about 0.9 eV above the valence band); the same site from a starting structure with bonded anions, 0.46 eV higher (its largest move is O's 1.85 Å, its shortest new contact is O–O at 1.44 Å and its highest filled level lies about 1.2 eV above the valence band); the same site from a starting structure with bonded anions, 0.53 eV higher; the same site from a starting structure with an anion in the empty site, 0.59 eV higher; the same site from a starting structure with bonded anions, 0.70 eV higher; the same site from a pushed guess, 0.73 eV higher; the same site from a starting structure with bonded anions, 1.69 eV higher; the same site from a starting structure with bonded anions, 1.73 eV higher. Part of that comparison is only on the relaxation's coarser k-points."]}, "run_times": {"this_property": ["The learned potential PET-OMat, relaxations of a supercell with a vacancy (95 atoms, 1 defect position): 2.1 min on 16 vCPUs (AMD EPYC).", "r²SCAN relaxation in a fixed cell, 12 runs (95 atoms, 8 k-points): from 87 s (13 steps) to 2.9 min (17 steps) on 16 vCPUs (AMD EPYC), summing to 27 min.", "r²SCAN single point, 27 runs: from 25 s (32 atoms, 54 k-points) to 74 s (95 atoms, 8 k-points, spin-polarised) on 16 vCPUs (AMD EPYC), summing to 27 min.", "r²SCAN single point (32 atoms, 24 k-points): 21 s on 4 vCPUs (AMD EPYC).", "r²SCAN relaxation in a fixed cell, 3 runs (8 k-points): from 75 s (96 atoms, 8 steps) to 3.6 min (95 atoms, spin-polarised, 11 steps) on 16 vCPUs (Intel Xeon), summing to 8.5 min.", "r²SCAN single point, 5 runs (95 atoms, 8 k-points, spin-polarised): 3.1 to 14 min each on 4 vCPUs (Intel Xeon), summing to 38 min.", "r²SCAN single point (95 atoms, 18 k-points, spin-polarised): 3.2 min on 16 vCPUs (Intel Xeon).", "Together these used 20 vCPU-hours.", "Its runs, timed or not, include those on the perfect crystal, but not any shared ones behind its element's energy."]}}